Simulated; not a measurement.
{"formula": "K3BiO4", "space_group": "P-1", "property": "spin–orbit splittings at the band edges", "method": {"name": "r²SCAN with spin–orbit coupling", "program": "dft", "known_error": "In our tests on 11 semiconductors with no atom heavier than tellurium, r²SCAN's split-off energies were typically 5% under the measured ones (in Carrier and Wei, arXiv:cond-mat/0403409), while its gaps are usually too narrow, and its spin splittings have had only one test against measurement (Sakano et al., arXiv:1205.3005)."}, "notes": ["The bands, and so the gap, were made self-consistent with spin–orbit coupling, with no atom moved.", "The crystal has an inversion, which with time reversal keeps every level twofold, so no band's spins are split.", "Coordinates of k are in the reciprocal axes of the conventional cell.", "The remaining notes are on the crystal's structure and ground state.", "The gap in r²SCAN is typically 20 to 30% too narrow, by our tests."], "structure": {"cell": {"a": 6.45, "b": 6.606, "c": 7.671, "alpha": 101.11, "beta": 97.25, "gamma": 105.76}, "sites": [["K", "2i", 0.1455, 0.2719, 0.4658], ["K", "2i", 0.1693, 0.2776, 0.9803], ["K", "2i", 0.3361, 0.7314, 0.8334], ["Bi", "2i", 0.3465, 0.8013, 0.3143], ["O", "2i", 0.0559, 0.5602, 0.2711], ["O", "2i", 0.2643, 0.9769, 0.144], ["O", "2i", 0.3167, 0.9459, 0.5735], ["O", "2i", 0.4798, 0.3969, 0.7713]], "relaxed_in": "r²SCAN", "starting_structure": "a measured one from the Crystallography Open Database"}, "values": {"r²SCAN_gap_without_the_coupling_eV": 1.84, "r²SCAN_gap_with_the_coupling_eV": 1.87, "valence_top_at": "zone-boundary point k = (0, 0.5, 0)", "conduction_bottom_at": "Γ", "valence_spin_splitting_meV": 0, "valence_spin_splitting_coefficient_α_eV_Å": 0, "conduction_spin_splitting_meV": 0, "conduction_spin_splitting_coefficient_α_eV_Å": 0}, "ground_state": {"method": "r²SCAN", "program": "dft", "energy_above_hull_meV_per_atom": 0, "magnetic_order": "none"}, "notes_on_the_results": {"notes": ["Without the coupling, neither edge is a threefold level that lies clear of the other bands, so no split-off energy is given."]}, "run_times": {"this_property": ["r²SCAN+SOC single point with band energies (16 atoms, 36 k-points, with a search for the band edges over many further k-points): 16 s on 16 vCPUs (AMD EPYC)."]}}